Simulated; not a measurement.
{"material": "amorphous SiO₂/largely crystalline HfO₂ with an oxide layer of La", "family": "dipole layers between amorphous silica and largely crystalline hafnia", "design": {"dopant": "La", "codopant": null, "share": 50}, "added_cations_1e14_per_cm2": {"La": 7.26}, "method": "Learned potentials made this structure. NEP89 quenched the two films, and PET-MAD relaxed them, and then, with every mass set to 25 u, melted the middle of the stack at 5000 K, held it at 3200 K for 4.5 ps, cooled it to 1400 K in 9 ps and then to 100 K, and relaxed it. r²SCAN at 500 eV (PAW, Γ point, dipole correction) then relaxed it for up to 12 steps, towards 0.12 eV/Å. Atoms tagged 0 stayed where the potentials put them, and those tagged 2 moved as one body. The undoped stacks' and crystalline oxides' values were calculated beforehand in the DFT code, with the same PAW files. A threshold shift is the vacuum step of a blank, which is the same stack with a layer of HfO₂, less this stack's.", "check_against_measurements": "This method missed its check: for six elements, differences between mean shifts were 0.32 V off, where 0.25 was allowed and predicting no change gives 0.44. That supports a large change's direction, and not its size. The other quantities are unchecked.", "limits": "There is no silicon channel, gate metal or fixed charge, and the layer was put at the interface by hand. The potentials have no explicit long-range electrostatics. PET-MAD's energies favour large dipoles more than r²SCAN's do, so it probably exaggerates differences between layers. The slab's free faces can set its gap. The melt's height is fixed by an assumed volume for each oxide, which the added thickness mostly repeats.", "note": "This is one small glass. Its step scatters from glass to glass by 0.6 to 1.2 V, depending on the layer, so only the mean of many is a prediction. A state's shares are as the DFT code divides it among the atoms, and another division would give other shares.", "zero_of_the_shifts": "The blank only adds HfO₂ to HfO₂, which should shift nothing, yet its vacuum step lies 0.26 ± 0.05 V from that of the stack with no layer, for an unknown cause. So the zero of these shifts is unsure by about that much, and those from the blank were mostly more negative than the measured ones.", "threshold_shift_of_all_cells_V": {"mean": -0.573, "standard_error": 0.06, "cells": 127, "mean_from_the_stack_with_no_layer": -0.309}, "r2SCAN": {"vacuum_step_hafnia_less_silica_eV": 0.325, "slab_gap_eV": 3.611, "highest_filled_state_shares": {"Si": 0.0, "O": 0.95, "Hf": 0.05, "La": 0.0}, "lowest_empty_state_shares": {"Si": 0.15, "O": 0.61, "Hf": 0.04, "La": 0.19}, "threshold_shift_V": -1.865, "largest_force_left_eV_per_angstrom": 0.117, "dopants": {"La": {"effective_coordination_number": 4.71, "oxygen_bond_angstrom": 2.381, "share_of_its_oxygens_on_Si": 0.28, "share_of_its_oxygens_on_Hf": 0.72}}, "Si_O_Si_bridges": 43, "oxygens_on_one_Si": 10, "O_O_bonds": 0}, "structure_from_the_learned_potentials": {"cell_angstrom": [10.5, 10.5, 30.0], "elements": "Si O Si O O O O Si Si Si O Si Si O O O O O Si O O O Si Si O O Si O O Si Si O Si O O O O O Si O O Si O O O O O Si Si O O O O Si Si O O O O O O Si Si O O O O Si O Si O O O Hf Hf O Hf Hf O Hf Hf O O O O O O O O O Hf Hf Hf O O O O O O O Hf Hf Hf Hf O O O O Hf O O O Hf O O Hf O O O O O Hf O O O O O Hf O O O O Hf O Hf Hf Hf Hf O O O O O Hf O La La O O O La La O O La La La O O O O O La O", "tags": "11111001000011011001110101010110000100111000010100101100000111001011101122211121121121111122211112121112121211111212221211212212111211111211122111111111111111111111", "positions_angstrom": [[6.09, 6.947, 9.528], [2.014, 7.18, 12.899], [2.092, 3.124, 14.03], [3.5, 0.342, 11.983], [7.196, 0.797, 9.708], [4.228, 0.771, 6.176], [3.615, 0.023, 8.53], [0.099, 5.125, 9.8], [8.544, 1.323, 6.291], [1.654, 8.799, 6.796], [7.317, 7.693, 6.273], [6.32, 3.353, 6.328], [1.475, 7.152, 11.375], [1.924, 2.33, 12.562], [10.498, 6.438, 8.717], [6.614, 8.109, 13.261], [0.372, 8.292, 11.092], [3.289, 8.769, 6.627], [4.272, 9.977, 7.145], [6.782, 8.002, 10.552], [0.65, 0.04, 12.303], [10.403, 8.08, 14.154], [1.027, 1.058, 6.007], [6.317, 2.161, 9.357], [3.034, 5.487, 8.192], [4.927, 1.641, 10.046], [7.544, 6.204, 6.915], [1.94, 7.088, 15.596], [8.376, 9.32, 8.156], [4.952, 0.974, 11.531], [7.961, 3.991, 11.265], [3.107, 3.1, 7.302], [0.102, 6.146, 7.137], [7.594, 2.522, 5.743], [7.888, 10.376, 5.876], [8.303, 2.919, 12.437], [9.104, 5.886, 6.608], [1.35, 9.315, 8.337], [1.956, 0.927, 11.797], [9.716, 10.471, 10.106], [0.657, 5.75, 11.216], [2.081, 4.222, 7.837], [1.308, 1.248, 7.612], [0.946, 4.78, 6.83], [2.177, 1.953, 5.229], [2.298, 2.049, 15.259], [8.712, 1.345, 7.936], [6.991, 8.885, 11.92], [7.343, 9.203, 6.876], [6.665, 4.953, 6.335], [5.453, 2.189, 12.449], [1.139, 9.95, 5.749], [5.986, 10.204, 11.878], [3.747, 6.427, 9.309], [8.544, 0.18, 9.06], [5.803, 9.532, 7.268], [6.145, 2.661, 7.806], [0.892, 7.412, 6.487], [7.179, 6.339, 8.494], [6.904, 3.417, 10.174], [1.182, 4.035, 9.216], [10.084, 9.655, 11.445], [2.012, 0.276, 8.724], [4.918, 3.121, 5.491], [2.678, 7.124, 10.304], [10.025, 1.533, 5.647], [1.778, 0.926, 10.174], [1.554, 8.01, 14.296], [5.032, 5.838, 10.258], [3.613, 2.255, 6.002], [4.786, 7.536, 8.681], [8.611, 9.328, 12.135], [2.101, 9.6, 22.922], [9.107, 7.928, 24.053], [0.368, 5.492, 22.444], [7.95, 3.72, 17.455], [9.048, 2.58, 21.883], [6.884, 2.104, 13.818], [9.117, 4.502, 22.95], [3.939, 4.969, 18.993], [5.678, 7.735, 20.199], [7.358, 6.684, 24.18], [7.285, 3.633, 21.174], [7.41, 1.229, 21.738], [5.605, 1.536, 23.627], [3.72, 1.248, 17.785], [5.22, 6.798, 18.354], [7.439, 8.702, 20.093], [1.958, 1.715, 20.098], [5.554, 9.619, 18.824], [3.848, 0.201, 23.46], [7.349, 0.2, 23.471], [5.605, 7.937, 24.046], [3.994, 8.885, 20.655], [3.935, 3.679, 21.25], [3.968, 9.028, 16.522], [5.602, 1.759, 19.908], [3.86, 9.123, 24.763], [9.419, 9.545, 18.895], [9.108, 1.532, 23.643], [3.792, 7.068, 16.762], [0.444, 0.003, 19.788], [4.111, 0.342, 19.552], [3.868, 5.495, 22.443], [3.897, 6.279, 20.552], [2.107, 1.536, 23.625], [9.168, 2.552, 19.777], [2.096, 7.03, 22.246], [7.205, 2.79, 19.075], [7.587, 1.156, 17.896], [0.456, 8.634, 20.657], [0.209, 6.048, 20.469], [2.274, 2.636, 21.893], [5.618, 4.509, 22.94], [2.117, 4.333, 19.224], [0.347, 0.198, 23.47], [5.598, 7.029, 22.24], [3.857, 6.682, 24.183], [5.57, 3.944, 18.469], [0.353, 9.118, 24.771], [0.429, 1.282, 18.118], [7.512, 9.729, 18.246], [7.347, 9.121, 24.771], [3.562, 5.006, 16.994], [2.117, 4.506, 22.941], [0.358, 6.678, 24.19], [7.309, 6.243, 20.527], [7.373, 5.493, 22.442], [0.44, 3.467, 21.426], [0.18, 3.797, 17.433], [2.44, 7.04, 18.434], [5.606, 9.601, 22.911], [8.946, 9.443, 14.937], [2.2, 9.748, 19.098], [0.632, 3.048, 19.242], [9.18, 7.519, 20.183], [5.641, 2.53, 21.855], [2.104, 7.932, 24.051], [6.458, 3.808, 14.738], [10.244, 10.281, 15.991], [0.031, 0.882, 21.59], [9.11, 7.025, 22.245], [9.101, 9.596, 22.925], [2.298, 7.859, 20.281], [9.254, 4.397, 10.293], [2.065, 0.021, 16.64], [5.317, 5.378, 13.414], [7.637, 8.927, 16.356], [0.716, 3.97, 14.227], [3.478, 4.008, 14.013], [4.913, 9.412, 14.543], [0.503, 5.973, 17.385], [3.896, 1.093, 21.645], [9.094, 5.832, 15.612], [7.27, 5.833, 17.066], [9.442, 2.144, 16.467], [9.656, 5.479, 13.602], [9.02, 6.799, 18.304], [8.272, 0.762, 14.467], [5.524, 1.079, 14.956], [7.48, 5.302, 12.101], [5.127, 6.748, 15.255], [4.437, 2.852, 16.244], [2.4, 9.365, 14.356]]}, "structure_after_r2SCAN": {"cell_angstrom": [10.5, 10.5, 30.0], "elements": "Si O Si O O O O Si Si Si O Si Si O O O O O Si O O O Si Si O O Si O O Si Si O Si O O O O O Si O O Si O O O O O Si Si O O O O Si Si O O O O O O Si Si O O O O Si O Si O O O Hf Hf O Hf Hf O Hf Hf O O O O O O O O O Hf Hf Hf O O O O O O O Hf Hf Hf Hf O O O O Hf O O O Hf O O Hf O O O O O Hf O O O O O Hf O O O O Hf O Hf Hf Hf Hf O O O O O Hf O La La O O O La La O O La La La O O O O O La O", "tags": "11111001000011011001110101010110000100111000010100101100000111001011101122211121121121111122211112121112121211111212221211212212111211111211122111111111111111111111", "positions_angstrom": [[6.094, 6.941, 9.534], [2.101, 7.175, 12.808], [2.043, 3.105, 13.968], [3.496, 0.366, 11.955], [7.194, 0.785, 9.704], [4.228, 0.771, 6.176], [3.615, 0.023, 8.53], [0.108, 5.125, 9.786], [8.544, 1.323, 6.291], [1.654, 8.799, 6.796], [7.317, 7.693, 6.273], [6.32, 3.353, 6.328], [1.495, 7.166, 11.321], [1.877, 2.359, 12.479], [10.498, 6.438, 8.717], [6.748, 8.132, 13.24], [0.406, 8.308, 11.012], [3.289, 8.769, 6.627], [4.272, 9.977, 7.145], [6.772, 8.031, 10.516], [0.657, 0.04, 12.276], [10.433, 8.066, 13.953], [1.027, 1.058, 6.007], [6.308, 2.143, 9.348], [3.034, 5.487, 8.192], [4.919, 1.622, 10.016], [7.544, 6.204, 6.915], [1.9, 7.074, 15.494], [8.376, 9.32, 8.156], [4.949, 0.97, 11.516], [7.945, 4.027, 11.19], [3.107, 3.1, 7.302], [0.102, 6.146, 7.137], [7.594, 2.522, 5.743], [7.888, 10.376, 5.876], [8.329, 3.008, 12.391], [9.104, 5.886, 6.608], [1.35, 9.315, 8.337], [1.954, 0.935, 11.777], [9.749, 10.492, 10.064], [0.68, 5.757, 11.183], [2.081, 4.222, 7.837], [1.308, 1.248, 7.612], [0.946, 4.78, 6.83], [2.177, 1.953, 5.229], [2.26, 1.998, 15.154], [8.712, 1.345, 7.936], [7.019, 8.907, 11.881], [7.343, 9.203, 6.876], [6.665, 4.953, 6.335], [5.487, 2.209, 12.377], [1.139, 9.95, 5.749], [5.985, 10.199, 11.855], [3.761, 6.436, 9.284], [8.544, 0.18, 9.06], [5.803, 9.532, 7.268], [6.145, 2.661, 7.806], [0.892, 7.412, 6.487], [7.179, 6.339, 8.494], [6.903, 3.411, 10.12], [1.188, 4.028, 9.209], [10.119, 9.658, 11.398], [2.012, 0.276, 8.724], [4.918, 3.121, 5.491], [2.679, 7.157, 10.229], [10.025, 1.533, 5.647], [1.773, 0.933, 10.155], [1.573, 7.997, 14.182], [5.02, 5.845, 10.256], [3.613, 2.255, 6.002], [4.811, 7.519, 8.645], [8.636, 9.35, 12.049], [2.133, 9.446, 22.73], [9.139, 7.775, 23.86], [0.4, 5.338, 22.251], [7.993, 3.591, 17.297], [9.084, 2.432, 21.703], [6.908, 2.103, 13.752], [9.149, 4.349, 22.757], [3.973, 4.851, 18.841], [5.72, 7.621, 20.034], [7.39, 6.53, 23.988], [7.319, 3.493, 20.98], [7.441, 1.089, 21.549], [5.638, 1.383, 23.434], [3.758, 1.128, 17.618], [5.234, 6.692, 18.175], [7.481, 8.594, 19.962], [1.997, 1.561, 19.925], [5.608, 9.502, 18.67], [3.88, 0.048, 23.267], [7.382, 0.047, 23.278], [5.637, 7.784, 23.853], [4.035, 8.774, 20.498], [3.976, 3.543, 21.054], [3.971, 8.925, 16.466], [5.635, 1.636, 19.721], [3.892, 8.97, 24.57], [9.454, 9.402, 18.714], [9.14, 1.379, 23.45], [3.763, 6.969, 16.633], [0.471, -0.148, 19.616], [4.146, 0.218, 19.385], [3.9, 5.342, 22.25], [3.931, 6.163, 20.375], [2.139, 1.383, 23.432], [9.204, 2.408, 19.602], [2.128, 6.876, 22.053], [7.245, 2.654, 18.909], [7.642, 1.021, 17.746], [0.487, 8.488, 20.484], [0.194, 5.869, 20.251], [2.316, 2.49, 21.715], [5.65, 4.356, 22.747], [2.181, 4.173, 19.071], [0.379, 0.045, 23.277], [5.63, 6.875, 22.047], [3.89, 6.528, 23.99], [5.59, 3.814, 18.256], [0.385, 8.965, 24.578], [0.461, 1.156, 17.953], [7.553, 9.603, 18.082], [7.379, 8.968, 24.578], [3.57, 4.915, 16.834], [2.149, 4.353, 22.748], [0.39, 6.524, 23.997], [7.32, 6.108, 20.328], [7.405, 5.34, 22.25], [0.476, 3.322, 21.254], [0.208, 3.689, 17.304], [2.447, 6.9, 18.29], [5.639, 9.448, 22.718], [8.926, 9.373, 14.753], [2.234, 9.613, 18.926], [0.674, 2.913, 19.091], [9.2, 7.389, 20.01], [5.677, 2.388, 21.677], [2.136, 7.778, 23.858], [6.472, 3.81, 14.65], [10.224, 10.156, 15.838], [0.062, 0.739, 21.401], [9.143, 6.872, 22.052], [9.133, 9.442, 22.732], [2.344, 7.747, 20.122], [9.246, 4.413, 10.224], [2.072, -0.069, 16.494], [5.238, 5.311, 13.295], [7.561, 8.89, 16.142], [0.66, 3.922, 14.194], [3.413, 3.998, 13.915], [5.084, 9.33, 14.611], [0.484, 5.868, 17.254], [3.939, 0.962, 21.462], [9.07, 5.829, 15.463], [7.244, 5.684, 16.929], [9.504, 2.038, 16.313], [9.598, 5.401, 13.493], [8.99, 6.708, 18.121], [8.298, 0.725, 14.309], [5.574, 1.074, 14.858], [7.412, 5.351, 11.946], [5.07, 6.728, 15.074], [4.432, 2.784, 16.149], [2.444, 9.335, 14.259]]}, "run_times": ["melt and quench of 2 cells with the learned potential PET-MAD, 64 runs (164 atoms): 2,375 to 5,383 s each on 4 vCPUs (AMD EPYC, Intel Xeon).", "r²SCAN relaxation, 128 runs (164 atoms): 133 to 978 s each on 16 vCPUs (AMD EPYC, Intel Xeon).", "HSE06 single point, 4 runs (164 atoms): 462 to 799 s each on 16 vCPUs (AMD EPYC, Intel Xeon)."]}